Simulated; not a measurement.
{"material": "amorphous SiO₂/largely crystalline HfO₂ with an oxide layer of 50% Bi and 50% Ca", "family": "dipole layers between amorphous silica and largely crystalline hafnia", "design": {"dopant": "Ca", "codopant": "Bi", "share": 50}, "added_cations_1e14_per_cm2": {"Bi": 3.63, "Ca": 3.63}, "method": "Learned potentials made this structure. NEP89 quenched the two films, and PET-MAD relaxed them, and then, with every mass set to 25 u, melted the middle of the stack at 5000 K, held it at 3200 K for 4.5 ps, cooled it to 1400 K in 9 ps and then to 100 K, and relaxed it. r²SCAN at 500 eV (PAW, Γ point, dipole correction) then relaxed it for up to 12 steps, towards 0.12 eV/Å. Atoms tagged 0 stayed where the potentials put them, and those tagged 2 moved as one body. The undoped stacks' and crystalline oxides' values were calculated beforehand in the DFT code, with the same PAW files. A threshold shift is the vacuum step of a blank, which is the same stack with a layer of HfO₂, less this stack's.", "check_against_measurements": "This method missed its check: for six elements, differences between mean shifts were 0.32 V off, where 0.25 was allowed and predicting no change gives 0.44. That supports a large change's direction, and not its size. The other quantities are unchecked. No measured shift was compared for Bi. No measured shift was compared for Ca.", "limits": "There is no silicon channel, gate metal or fixed charge, and the layer was put at the interface by hand. The potentials have no explicit long-range electrostatics. PET-MAD's energies favour large dipoles more than r²SCAN's do, so it probably exaggerates differences between layers. The slab's free faces can set its gap. The melt's height is fixed by an assumed volume for each oxide, which the added thickness mostly repeats.", "note": "This is one small glass. Its step scatters from glass to glass by 0.6 to 1.2 V, depending on the layer, so only the mean of many is a prediction. A state's shares are as the DFT code divides it among the atoms, and another division would give other shares.", "zero_of_the_shifts": "The blank only adds HfO₂ to HfO₂, which should shift nothing, yet its vacuum step lies 0.26 ± 0.05 V from that of the stack with no layer, for an unknown cause. So the zero of these shifts is unsure by about that much, and those from the blank were mostly more negative than the measured ones.", "threshold_shift_of_all_cells_V": {"mean": -0.897, "standard_error": 0.081, "cells": 127, "mean_from_the_stack_with_no_layer": -0.626}, "r2SCAN": {"vacuum_step_hafnia_less_silica_eV": -0.62, "slab_gap_eV": 2.967, "highest_filled_state_shares": {"O": 0.94, "Si": 0.02, "Hf": 0.0, "Bi": 0.01, "Ca": 0.02}, "lowest_empty_state_shares": {"O": 0.42, "Si": 0.01, "Hf": 0.1, "Bi": 0.46, "Ca": 0.01}, "threshold_shift_V": -0.67, "largest_force_left_eV_per_angstrom": 0.108, "dopants": {"Bi": {"effective_coordination_number": 3.02, "oxygen_bond_angstrom": 2.124, "share_of_its_oxygens_on_Si": 0.62, "share_of_its_oxygens_on_Hf": 0.38}, "Ca": {"effective_coordination_number": 4.71, "oxygen_bond_angstrom": 2.335, "share_of_its_oxygens_on_Si": 0.27, "share_of_its_oxygens_on_Hf": 0.73}}, "Si_O_Si_bridges": 42, "oxygens_on_one_Si": 12, "O_O_bonds": 0}, "structure_from_the_learned_potentials": {"cell_angstrom": [10.5, 10.5, 29.0], "elements": "O Si O Si O O O Si Si Si Si O O O O O O O Si O O O O O O O O Si Si O O O Si Si Si Si O O O O O Si O Si Si O O Si O O O Si Si Si O O Si O O O O O O O O O O Si Si O O Si O O O Hf Hf O O O O Hf Hf O O Hf O O O Hf Hf O Hf O O O O O O Hf Hf Hf O Hf Hf O O O O O O O O O Hf Hf Hf O O O O Hf Hf O O O Hf O O Hf O Hf Hf O Hf O O O O Hf O O O O O O Bi Ca Bi Bi Ca O O O Ca Ca O Bi O O O O", "tags": "000111001000100001110011001000101100001100001110000111111100111110111110122111221122221221111121112222111211111111122221222222111121212122122222111111111111111111", "positions_angstrom": [[5.39, 8.342, 5.711], [2.246, 3.444, 5.795], [2.34, 6.485, 7.779], [2.72, 9.574, 10.829], [9.072, 5.007, 10.602], [6.289, 9.606, 12.511], [1.194, 2.421, 5.078], [0.856, 8.887, 6.294], [7.628, 4.799, 9.944], [4.861, 2.137, 6.41], [2.404, 6.354, 6.15], [0.125, 1.775, 7.403], [9.854, 8.996, 9.953], [1.341, 10.381, 5.856], [5.27, 7.155, 8.027], [6.27, 3.005, 6.422], [5.158, 4.375, 8.27], [4.512, 5.143, 10.849], [3.506, 1.606, 9.296], [5.249, 7.156, 12.534], [3.773, 2.955, 5.503], [7.704, 4.504, 8.305], [8.885, 9.576, 12.625], [5.328, 2.534, 14.355], [3.962, 6.274, 5.781], [1.108, 8.76, 7.891], [2.404, 8.187, 10.007], [6.443, 4.4, 7.274], [5.823, 9.786, 6.325], [7.312, 9.922, 5.736], [6.128, 4.635, 15.737], [1.628, 7.661, 5.555], [5.682, 5.754, 11.824], [6.265, 3.81, 14.348], [0.986, 2.712, 8.383], [5.941, 8.342, 8.882], [6.418, 5.698, 6.282], [5.719, 9.681, 7.954], [3.551, 0.099, 9.869], [1.357, 10.113, 11.516], [4.353, 1.982, 7.961], [0.433, 1.247, 5.899], [5.031, 0.62, 5.851], [8.786, 10.09, 6.289], [7.664, 10.413, 11.985], [5.289, 8.505, 10.308], [3.672, 9.227, 12.122], [1.553, 7.498, 8.793], [9.752, 8.802, 6.026], [9.444, 0.815, 5.437], [1.853, 4.984, 5.46], [1.324, 4.295, 15.36], [0.134, 5.039, 10.183], [5.148, 8.621, 11.895], [7.692, 10.446, 10.369], [2.686, 4.295, 16.305], [8.684, 2.144, 13.629], [4.135, 2.695, 10.305], [0.121, 3.906, 9.03], [8.699, 10.322, 7.904], [7.553, 8.201, 8.982], [6.861, 6.061, 10.705], [7.898, 3.451, 14.252], [0.488, 6.516, 9.563], [1.882, 1.863, 9.408], [2.088, 3.343, 7.394], [1.086, 4.667, 11.41], [8.496, 9.504, 9.286], [5.062, 3.95, 9.877], [6.597, 3.586, 10.349], [8.833, 7.571, 19.484], [5.295, 6.881, 6.425], [6.074, 6.36, 18.078], [7.772, 0.631, 23.918], [7.443, 9.381, 22.105], [5.05, 6.034, 19.791], [0.383, 7.037, 16.17], [3.381, 9.328, 18.265], [10.212, 0.636, 23.868], [4.915, 9.387, 21.909], [3.706, 0.617, 20.008], [1.833, 4.112, 18.256], [1.081, 4.131, 22.394], [2.52, 4.13, 23.92], [4.962, 7.636, 23.867], [8.917, 5.881, 23.494], [0.872, 9.341, 18.324], [7.771, 4.131, 23.922], [2.194, 2.381, 22.106], [2.188, 0.617, 18.655], [7.472, 7.779, 17.659], [3.292, 2.722, 18.595], [9.907, 2.366, 19.716], [8.705, 2.047, 17.92], [2.521, 0.63, 23.92], [2.171, 0.793, 16.662], [8.969, 6.612, 16.83], [3.688, 7.634, 20.104], [7.444, 2.382, 22.107], [3.666, 5.88, 23.495], [3.667, 9.38, 23.494], [6.331, 4.132, 22.395], [2.423, 7.297, 16.686], [9.981, 5.955, 19.806], [9.928, 9.353, 19.72], [2.193, 9.381, 22.106], [0.863, 4.176, 20.197], [6.152, 7.688, 20.345], [0.914, 5.746, 14.759], [3.351, 5.559, 18.694], [0.768, 6.083, 18.23], [5.764, 4.129, 20.202], [9.792, 2.594, 12.531], [8.82, 0.604, 20.027], [4.919, 2.294, 19.71], [1.08, 0.631, 22.394], [8.917, 2.382, 23.496], [10.212, 4.136, 23.864], [10.166, 2.388, 21.91], [0.825, 7.645, 20.29], [7.772, 7.631, 23.919], [1.081, 7.631, 22.392], [8.917, 9.381, 23.494], [2.521, 7.63, 23.918], [10.165, 9.39, 21.908], [10.165, 5.89, 21.909], [4.829, 9.344, 19.776], [6.208, 9.412, 18.283], [0.815, 0.599, 20.264], [2.26, 7.619, 18.721], [2.194, 5.88, 22.105], [7.376, 0.592, 18.571], [6.331, 7.631, 22.394], [6.193, 0.65, 20.278], [6.33, 0.63, 22.393], [0.816, 2.266, 18.373], [7.444, 5.88, 22.108], [10.212, 7.636, 23.865], [4.627, 10.349, 15.368], [3.666, 2.38, 23.496], [4.916, 2.387, 21.911], [4.961, 4.135, 23.867], [4.962, 0.633, 23.866], [4.915, 5.89, 21.91], [0.216, 4.024, 16.563], [7.56, 1.334, 12.706], [8.456, 4.073, 16.956], [4.487, 5.926, 16.456], [1.312, 2.722, 12.261], [6.561, 10.051, 15.064], [10.31, 0.308, 16.4], [5.869, 1.866, 17.985], [9.179, 1.272, 14.854], [6.029, 4.796, 13.041], [2.739, 9.354, 15.816], [4.101, 2.057, 16.107], [8.984, 4.306, 19.17], [10.475, 8.527, 11.869], [1.573, 3.158, 14.269], [6.63, 8.138, 15.876], [0.436, 8.78, 15.385], [8.709, 9.633, 17.835]]}, "structure_after_r2SCAN": {"cell_angstrom": [10.5, 10.5, 29.0], "elements": "O Si O Si O O O Si Si Si Si O O O O O O O Si O O O O O O O O Si Si O O O Si Si Si Si O O O O O Si O Si Si O O Si O O O Si Si Si O O Si O O O O O O O O O O Si Si O O Si O O O Hf Hf O O O O Hf Hf O O Hf O O O Hf Hf O Hf O O O O O O Hf Hf Hf O Hf Hf O O O O O O O O O Hf Hf Hf O O O O Hf Hf O O O Hf O O Hf O Hf Hf O Hf O O O O Hf O O O O O O Bi Ca Bi Bi Ca O O O Ca Ca O Bi O O O O", "tags": "000111001000100001110011001000101100001100001110000111111100111110111110122111221122221221111121112222111211111111122221222222111121212122122222111111111111111111", "positions_angstrom": [[5.39, 8.342, 5.711], [2.246, 3.444, 5.795], [2.34, 6.485, 7.779], [2.72, 9.588, 10.827], [9.081, 5.023, 10.593], [6.276, 9.767, 12.467], [1.194, 2.421, 5.078], [0.856, 8.887, 6.294], [7.638, 4.821, 9.937], [4.861, 2.137, 6.41], [2.404, 6.354, 6.15], [0.125, 1.775, 7.403], [9.851, 8.994, 9.983], [1.341, 10.381, 5.856], [5.27, 7.155, 8.027], [6.27, 3.005, 6.422], [5.158, 4.375, 8.27], [4.511, 5.229, 10.799], [3.517, 1.626, 9.304], [5.332, 7.24, 12.521], [3.773, 2.955, 5.503], [7.704, 4.504, 8.305], [8.861, 9.663, 12.618], [5.671, 2.544, 14.347], [3.962, 6.274, 5.781], [1.108, 8.76, 7.891], [2.408, 8.202, 10.001], [6.443, 4.4, 7.274], [5.823, 9.786, 6.325], [7.312, 9.922, 5.736], [6.228, 4.802, 15.585], [1.628, 7.661, 5.555], [5.689, 5.84, 11.766], [6.444, 3.93, 14.243], [0.986, 2.712, 8.383], [5.941, 8.342, 8.882], [6.418, 5.698, 6.282], [5.719, 9.681, 7.954], [3.57, 0.126, 9.891], [1.368, 10.156, 11.504], [4.353, 1.982, 7.961], [0.433, 1.247, 5.899], [5.031, 0.62, 5.851], [8.786, 10.09, 6.289], [7.678, 10.511, 11.932], [5.296, 8.537, 10.306], [3.677, 9.244, 12.121], [1.553, 7.498, 8.793], [9.752, 8.802, 6.026], [9.444, 0.815, 5.437], [1.853, 4.984, 5.46], [1.455, 4.601, 15.175], [0.139, 5.062, 10.159], [5.181, 8.711, 11.892], [7.698, 10.482, 10.32], [2.845, 4.611, 16.073], [8.802, 2.324, 13.422], [4.124, 2.742, 10.302], [0.121, 3.906, 9.03], [8.699, 10.322, 7.904], [7.554, 8.208, 8.972], [6.873, 6.108, 10.647], [8.074, 3.686, 14.0], [0.463, 6.532, 9.524], [1.889, 1.873, 9.408], [2.088, 3.343, 7.394], [1.164, 4.729, 11.335], [8.509, 9.5, 9.287], [5.06, 3.993, 9.881], [6.591, 3.627, 10.358], [9.029, 7.956, 19.3], [5.295, 6.881, 6.425], [6.262, 6.721, 17.847], [7.966, 1.027, 23.714], [7.637, 9.777, 21.901], [5.256, 6.417, 19.58], [0.564, 7.306, 15.98], [3.562, 9.696, 18.068], [10.406, 1.032, 23.663], [5.109, 9.783, 21.704], [3.895, 1.004, 19.791], [2.025, 4.494, 18.073], [1.275, 4.527, 22.189], [2.714, 4.525, 23.716], [5.156, 8.031, 23.663], [9.111, 6.277, 23.289], [1.056, 9.714, 18.115], [7.965, 4.527, 23.718], [2.388, 2.777, 21.902], [2.362, 0.986, 18.458], [7.652, 8.168, 17.465], [3.499, 3.107, 18.372], [10.105, 2.742, 19.533], [8.894, 2.443, 17.754], [2.715, 1.026, 23.716], [2.306, 1.144, 16.467], [9.146, 6.934, 16.677], [3.887, 8.007, 19.899], [7.638, 2.778, 21.902], [3.86, 6.276, 23.29], [3.861, 9.775, 23.289], [6.525, 4.528, 22.191], [2.593, 7.626, 16.477], [10.175, 6.356, 19.621], [10.118, 9.735, 19.528], [2.387, 9.777, 21.901], [1.061, 4.577, 19.99], [6.352, 8.077, 20.119], [1.08, 6.044, 14.524], [3.552, 5.934, 18.48], [0.959, 6.469, 18.041], [5.957, 4.515, 19.994], [9.888, 2.666, 12.265], [9.01, 0.99, 19.854], [5.112, 2.68, 19.508], [1.274, 1.027, 22.19], [9.111, 2.777, 23.291], [10.406, 4.532, 23.66], [10.36, 2.784, 21.705], [1.028, 8.034, 20.086], [7.966, 8.027, 23.715], [1.275, 8.027, 22.188], [9.111, 9.777, 23.29], [2.715, 8.025, 23.714], [10.359, 9.786, 21.704], [10.359, 6.286, 21.704], [5.014, 9.728, 19.572], [6.393, 9.809, 18.073], [1.003, 0.978, 20.057], [2.458, 7.99, 18.52], [2.388, 6.275, 21.901], [7.578, 0.975, 18.392], [6.525, 8.027, 22.19], [6.382, 1.044, 20.077], [6.524, 1.026, 22.189], [1.016, 2.656, 18.194], [7.638, 6.276, 21.903], [10.406, 8.032, 23.66], [4.7, 10.617, 15.233], [3.86, 2.776, 23.291], [5.11, 2.782, 21.707], [5.155, 4.531, 23.662], [5.156, 1.028, 23.662], [5.109, 6.285, 21.706], [0.375, 4.451, 16.421], [7.64, 1.472, 12.577], [8.623, 4.474, 16.842], [4.66, 6.23, 16.257], [1.42, 2.807, 12.179], [6.648, 10.521, 14.982], [10.468, 0.579, 16.208], [6.06, 2.234, 17.792], [9.331, 1.492, 14.652], [5.992, 4.825, 12.94], [2.832, 9.68, 15.612], [4.259, 2.386, 16.023], [9.162, 4.7, 18.998], [10.473, 8.602, 11.937], [1.576, 3.389, 14.15], [6.909, 8.546, 15.676], [0.564, 9.034, 15.153], [8.908, 10.012, 17.671]]}, "run_times": ["melt and quench of 2 cells with the learned potential PET-MAD, 64 runs (162 atoms): 3,067 to 6,773 s each on 4 vCPUs (AMD EPYC, Intel Xeon).", "r²SCAN relaxation, 128 runs (162 atoms): 112 to 903 s each on 16 vCPUs (AMD EPYC, Intel Xeon).", "HSE06 single point, 4 runs (162 atoms): 463 to 796 s each on 16 vCPUs (AMD EPYC)."]}